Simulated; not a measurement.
{"formula": "Ti5Zn6In", "space_group": "Immm", "property": "magnetic ground state among collinear orders", "method": {"name": "r²SCAN", "program": "dft", "known_error": "On metals with no moment on V to Ni or in an f shell in our tests, it told rightly whether a magnet has a net moment or is an antiferromagnet in 4 of 7, gave moments to 7 of 18 that have no magnetic order, and made weak magnets' moments several times too large. Its competing phases and elements may have used any of our builds. Put on one zero, their energies agreed within 0.13 meV per atom in nine of ten, but about one magnetic run in fifty ended in another state."}, "notes": ["The moments are spins alone, and a site's is that within a sphere whose radius is about 0.4 of its atom's shortest bond.", "A label such as Ti1 counts that element's sites, in the structure's order.", "r²SCAN can give a metal moments that are too large, or that the real one lacks, and can choose the wrong order."], "caution": "Some of these results are doubtful; see the notes after them.", "values": {"magnetic_order": "antiferromagnetic", "kind_of_order_is_decided_in_this_method": true, "net_moment_μB_per_formula_unit": 0.0, "site_moments_μB": {"Ti1": [0.95, -0.95], "Ti2": [0.65, -0.65], "Ti3": [0.67, -0.67]}, "list_of_orders": [{"order": "the ground state's order (spins opposed in none of the Ti1–Ti3 pairs at 2.82 Å and all of the Ti2–Ti3 pairs at 3.91 Å)", "energy_meV_per_magnetic_atom": -5.8}, {"order": "spins opposed in none of the Ti1–Ti3 pairs at 2.82 Å and half of the Ti2–Ti3 pairs at 3.91 Å", "energy_meV_per_magnetic_atom": -2.5}, {"order": "parallel spins", "energy_meV_per_magnetic_atom": 0}]}, "structure": {"cell": {"a": 4.019, "b": 7.752, "c": 12.197}, "sites": [["Ti", "2a", 0, 0, 0], ["Ti", "4i", 0, 0, 0.328], ["Ti", "4j", 0.5, 0, 0.1637], ["Zn", "4h", 0, 0.2543, 0.5], ["Zn", "8l", 0, 0.2481, 0.1704], ["In", "2d", 0.5, 0, 0.5]], "relaxed_in": "r²SCAN", "starting_structure": "a calculated one from the Alexandria database"}, "ground_state": {"method": "r²SCAN", "program": "dft", "energy_above_hull_meV_per_atom": 77}, "notes_on_the_results": {"notes": ["By their coarse meshes of k-points, the list's energies can be several meV off.", "Spins are parallel out to 2.84 Å, and opposed in all of the Ti2–Ti3 pairs at 3.88 Å and in none of the Ti3–Ti3 pairs at 3.99 Å. The spins form alternating (010) layers, 3.9 Å apart.", "This is the lowest state found from 28 collinear starts. The list's distances and energies, per Ti, are from rougher runs with fewer k-points, on the structure relaxed from parallel spins. With the two compared states relaxed and with the full k-points, this state lies 6.9 meV per Ti below parallel spins. The list leaves out further states, from +4.8 up."]}}